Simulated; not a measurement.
{"formula": "Cs2Hg3S4", "space_group": "Ibam", "property": "relaxed structure and ground state", "method": {"name": "r²SCAN0", "program": "dft", "in_general": "The crystal is relaxed with density functional theory in a plane-wave PAW code, using r²SCAN0, a hybrid of r²SCAN with a quarter of exact exchange, with spin. DFT starts from a learned potential's guess (PET-MAD or PET-OMat) where that lies near the starting structure, and from the starting structure too where the guess goes far. A few collinear magnetic orders are tried wherever a moment survives, and the relaxation keeps the starting symmetry unless such an order lowers it. All this is at 0 K, for perfectly ordered crystals, without zero-point energy, spin–orbit coupling, a Hubbard U or long-range dispersion forces. Here r²SCAN relaxes each crystal first and searches its magnetic orders. r²SCAN0 then relaxes it again on a coarser k-mesh, and its energy is corrected to the usual mesh by the change that r²SCAN shows between the two. In HSE06, where we tested it, that leaves an error of about 2 meV per atom in an insulator, and up to 20 in a metal. Where both functionals give a crystal no moments and a gap of over 0.15 eV, and r²SCAN shows that the coarser mesh displaces its structure, that is corrected in the same way.", "caveats": ["Here k is in the reciprocal axes of the conventional cell. r²SCAN0 is meant for wide gaps. In our tests, those that it put under 5 eV were 0.8 eV too wide on average."]}, "structure": {"cell": {"a": 6.316, "b": 11.691, "c": 14.536}, "sites": [["Cs", "8j", 0.2425, 0.3787, 0], ["Hg", "4a", 0, 0, 0.25], ["Hg", "8g", 0, 0.3438, 0.25], ["S", "16k", 0.223, 0.1312, 0.1444]], "relaxed_in": "r²SCAN0", "starting_structure": "a measured one from the Crystallography Open Database", "before_relaxation": {"space_group": "Ibam", "cell": {"a": 6.278, "b": 11.601, "c": 14.431}, "sites": [["Cs", "8j", 0.2418, 0.3788, 0], ["Hg", "4a", 0, 0, 0.25], ["Hg", "8g", 0, 0.3402, 0.25], ["S", "16k", 0.2205, 0.1316, 0.143]]}}, "values": {"volume_Å3_per_atom": 29.81, "density_g_per_cm3": 6.16, "formation_energy_eV_per_atom": -0.789, "band_gap_eV": 3.81, "least_direct_gap_eV": 3.82, "magnetic_order": "none"}, "measured": ["Measured at 293 K: a = 6.278 Å, b = 11.601 Å and c = 14.431 Å (Islam et al., Chemistry of Materials, 2014; COD 4002165). The relaxed volume is 2.1% larger. In the measured cell, the relaxed fractional coordinates put every atom within 0.05 Å of its measured place."], "notes_on_the_results": {"notes": ["Relaxed Cs₂Hg₃S₄: space group Ibam, 18 atoms in the primitive cell, 29.81 Å³ per atom, 6.16 g/cm³", "Neighbours: Cs has 8 S at 3.58 to 3.90 Å [CsS₈ cube]. Hg1 has 4 S at 2.59 Å [HgS₄ tetrahedron, angles 107 to 114°]. Hg2 has 4 S (2 at 2.35 and 2 at 3.24 Å, the nearest two 166° apart) [HgS₄, with angles of 80, 95, 96 and 166°]. S has 3 Hg (1 at 2.35, 1 at 2.59 and 1 at 3.24 Å, the nearest two 95° apart) and 4 Cs at 3.58 to 3.90 Å. The shortest Hg–Hg distance is 3.65 Å and Cs–Hg 3.96 Å.", "Formation energy: −0.789 eV per atom, from bcc Cs (space group Im-3m), bcc Hg (space group Im-3m; r²SCAN0 puts this form 18 meV per atom lower than α-Hg) and orthorhombic S₈ (space group Fddd).", "Magnetism: no moments.", "r²SCAN had relaxed the crystal to 30.12 Å³ per atom.", "Band gap (r²SCAN0): 3.81 eV, indirect, from a point near k = (0.2, 0, 0) to Γ. At their nearest, the two edges' k-points lie 0.20 Å⁻¹ apart. The least direct gap is 3.82 eV, at Γ. On this structure r²SCAN's gap is 2.29 eV, and its least direct gap is 2.30 eV. Here k is in the reciprocal axes of the conventional cell. r²SCAN0 is meant for wide gaps. In our tests, those that it put under 5 eV were 0.8 eV too wide on average."]}, "run_times": {"this_calculation": ["r²SCAN single point, 4 runs (18 atoms): from 12 s (12 k-points) to 26 s (80 k-points) on 4 vCPUs (AMD EPYC), summing to 84 s.", "r²SCAN relaxation (18 atoms, 24 k-points, 4 steps): 5 s on 16 vCPUs (AMD EPYC).", "r²SCAN0 relaxation (18 atoms, 12 k-points, 4 steps): 2.0 min on 16 vCPUs (AMD EPYC).", "r²SCAN single point with band energies (18 atoms, 24 k-points, bands at 59 k-points): 9 s on 16 vCPUs (AMD EPYC).", "r²SCAN single point with band energies (18 atoms, 24 k-points, bands at 11 k-points): 19 s on 4 vCPUs (AMD EPYC).", "r²SCAN0 single point with band energies (18 atoms, 24 k-points, bands at 1 k-point): 47 s on 32 vCPUs (Intel Xeon).", "Together these used 68 vCPU-minutes."]}}